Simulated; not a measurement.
{"formula": "InSbO3", "space_group": "R-3", "property": "spin–orbit splittings at the band edges", "method": {"name": "r²SCAN with spin–orbit coupling", "program": "dft", "known_error": "In our tests on 11 semiconductors with no atom heavier than tellurium, r²SCAN's split-off energies were typically 5% under the measured ones (in Carrier and Wei, arXiv:cond-mat/0403409), while its gaps are usually too narrow, and its spin splittings have had only one test against measurement (Sakano et al., arXiv:1205.3005)."}, "notes": ["The bands, and so the gap, were made self-consistent with spin–orbit coupling, with no atom moved.", "The crystal has an inversion, which with time reversal keeps every level twofold, so no band's spins are split.", "Coordinates of k are in the reciprocal axes of the conventional cell.", "The remaining notes are on the crystal's structure and ground state.", "The gap in r²SCAN+rVV10 is typically 20 to 30% too narrow, by our tests."], "values": {"r²SCAN_gap_without_the_coupling_eV": 3.51, "r²SCAN_gap_with_the_coupling_eV": 3.5, "valence_top_at": "near k = (0.57, −0.32, 0.83)", "conduction_bottom_at": "near k = (0.58, −0.25, 0.46)", "valence_spin_splitting_meV": 0, "valence_spin_splitting_coefficient_α_eV_Å": 0, "conduction_spin_splitting_meV": 0, "conduction_spin_splitting_coefficient_α_eV_Å": 0}, "structure": {"cell": {"a": 5.366, "c": 20.01}, "sites": [["In", "6c", 0, 0, 0.1667], ["Sb", "6c", 0, 0, 0.3951], ["O", "18f", -0.0005, 0.3254, 0.4412]], "relaxed_in": "r²SCAN+rVV10", "starting_structure": "a calculated one from the Open Quantum Materials Database"}, "ground_state": {"method": "r²SCAN+rVV10", "program": "dft", "energy_above_hull_meV_per_atom": 59, "magnetic_order": "none"}, "notes_on_the_results": {"notes": ["Without the coupling, neither edge is a threefold level that lies clear of the other bands, so no split-off energy is given."]}, "run_times": {"this_property": ["r²SCAN single point, 2 runs (10 atoms): 6 s (81 k-points) and 9 s (245 k-points) on 4 vCPUs (AMD EPYC).", "r²SCAN single point with band energies, 3 runs (10 atoms, 81 k-points): from 11 s (bands at 70 k-points) to 11 s (bands at 30 k-points) on 4 vCPUs (AMD EPYC), summing to 33 s.", "r²SCAN+SOC single point with band energies (10 atoms, 81 k-points, with a search for the band edges over many further k-points): 7 s on 16 vCPUs (AMD EPYC).", "Together these used 5.1 vCPU-minutes."]}}